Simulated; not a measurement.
{"formula": "SiO2", "space_group": "I-42d", "property": "point defect", "of": {"defect": "C on O's site"}, "method": {"name": "r²SCAN supercell at one k-point, searched from several starting structures in PBEsol, corrected for its size, and set against HSE06's band edges", "program": "VASP 6.6.1, with our DFT code for the band edges and the permittivity, and pydefect 0.10.1 for the correction", "known_error": "Twenty-four acceptors' levels were 0.26 eV from measured ones on average, and mostly too deep; formation energies were 0.5 eV off for Schottky and Frenkel pairs, nearly all in halides, and a like calculation of neutral oxygen vacancies was 0.8 eV off."}, "notes": ["Charges from +2 to −2 were calculated, in a supercell of 48 atoms whose images lie 9.9 Å apart. There, at one mean-value k-point, away from Γ, VASP relaxed 14 defect structures with PBEsol, and then, with r²SCAN, the best at each charge that the defect held. A relaxation stops, often at its first step in the second functional, once it is predicted to gain under 4 meV more in the first or 8 meV in the second, and that gain is counted. One that runs out of steps may have up to 50 meV left. The size correction (after Kumagai and Oba) uses a static permittivity of 3.7 to 3.9 by axis.", "O₂ is taken as no richer than at 1000 K and 1 bar, and all else is at 0 K.", "The remaining notes are on the crystal's structure and ground state.", "A real form can lie above another if it is made at high pressure or temperature. DFT can also misrank two forms, as r²SCAN puts rutile above anatase, and hcp Co above bcc.", "The gap in r²SCAN is typically 20 to 30% too narrow, by our tests."], "caution": "Some of these results are doubtful; see the notes after them.", "structure": {"cell": {"a": 4.951, "c": 7.315}, "sites": [["Si", "4a", 0, 0, 0], ["O", "8d", 0.0972, 0.25, 0.125]], "relaxed_in": "r²SCAN", "starting_structure": "a calculated one from the Materials Project"}, "values": {"host_band_gap_eV": 7.71, "stable_charges": [2, 1, 0, -1, -2], "transition_levels": [{"charges": "+2/+1", "above_valence_band_eV": 0.28, "below_conduction_band_eV": 7.43}, {"charges": "+1/0", "above_valence_band_eV": 1.37, "below_conduction_band_eV": 6.34}, {"charges": "0/-1", "above_valence_band_eV": 5.41, "below_conduction_band_eV": 2.3}, {"charges": "-1/-2", "above_valence_band_eV": 7.69, "below_conduction_band_eV": 0.02}], "formation_energy_with_fermi_level_at_valence_band_top_eV": {"+2": 2.31, "+1": 2.58, "0": 3.95, "-1": 9.36, "-2": 17.05}, "formation_energy_with_fermi_level_in_mid_gap_eV": 3.95, "growth_for_these_energies": {"favours_the_defect": "most", "chemical_potentials_from_elements_at_0_K_eV": {"C": 0.0, "O": -4.22}, "in_equilibrium_with": ["elemental C", "solid SiC from the Materials Project"]}, "unpaired_electrons": {"+2": 0, "+1": 1, "0": 2, "-1": 1, "-2": 0}, "capture_of_a_carrier": {"charge_before": -1, "captures": "hole", "zero_phonon_line_eV": 5.41, "relaxation_energy_eV": 1.36, "mean_phonon_energy_meV": 83, "huang_rhys_factor": 16.4, "classical_barrier_to_nonradiative_capture_eV": 3.0, "emission_peak_if_radiative_eV": 4.05, "emission_width_at_300_K_eV": 0.82}}, "ground_state": {"method": "r²SCAN", "program": "our DFT code", "energy_above_hull_meV_per_atom": 6, "magnetic_order": "none"}, "notes_on_the_results": {"notes": ["Aligned by the mean electrostatic potential, HSE06's valence-band top lies 0.89 eV below r²SCAN's, and its conduction-band bottom 0.27 eV above r²SCAN's, whose gap is 6.55 eV with the supercell's settings. Unless it is said below, a deep level stays put while those edges move, so its depth changes by that edge's shift.", "At a charge of −2, it has 2 Si at 1.70 Å, where O had 2 Si at 1.61 Å, and lies 0.7 Å off the site. At a charge of −1, with one unpaired electron and 84% of the atoms' spin on one C, it has 2 Si at 1.75 Å, where O had 2 Si at 1.61 Å, and lies 0.6 Å off the site. At a charge of 0, with two unpaired electrons and 84% of the atoms' spin on one C, it has 2 Si at 1.79 Å, where O had 2 Si at 1.61 Å. At a charge of +1, with one unpaired electron and 84% of the atoms' spin on one C, it has 2 Si at 1.85 Å, where O had 2 Si at 1.61 Å. At a charge of +2, it has 1 O at 1.33 Å and 1 Si at 1.80 Å, where O had 2 Si at 1.61 Å (of which 1 Si is now 1.93 Å away), and one O atom has moved 1.3 Å towards the defect's site.", "At a charge of −1 the defect can capture a hole from the valence-band top, which frees 5.41 eV. The atoms then move, by 3.2 amu^½ Å in mass-weighted distance, and give 1.36 eV to phonons, so the emission peaks at 4.05 eV. Of that relaxation, 0.47 eV is the correction for the cell's size, mostly for the ions' polarisation beyond it. The motion and its forces are only those within the cell. By the forces that set off that motion, the phonons' mean energy is 83 meV, and so the Huang–Rhys factor is 16. That makes the band 0.79 eV wide at half its height in the cold, and 0.82 eV at 300 K. The two states' parabolas cross 3.0 eV up, which is the classical barrier to capture without light. Any error in HSE06's gap passes into these energies. Stiff modes rule the phonons' mean energy, so the Huang–Rhys factor is a lower bound. The hole is taken from its band's edge, though by this method it first traps itself in this crystal, by 0.85 eV, which would lower the zero-phonon line by as much. In our tests in GaN, this method's emission peaks were 0.15 to 0.9 eV too low.", "That near the valence-band top, and at so high a charge, (+2/+1) may not lie in the gap at all, given the error of the correction for the cell's size. That near the conduction-band bottom, and at so high a charge, (−1/−2) may not lie in the gap at all, given the error of the correction for the cell's size.", "The size correction reaches 2.6 eV, so the energy at a charge of +2 and −2 is less sure. The level (+2/+1) lies inside r²SCAN's own valence band, and would leave the gap if it moved with that edge to HSE06's. The level (−1/−2) lies inside r²SCAN's own conduction band, and would leave the gap if it moved with that edge to HSE06's. By this method, the last hole at a charge of +2 is bound hardly more deeply, if at all, than one that traps itself in the perfect crystal, which gains 0.85 eV with its self-interaction avoided. So it may belong or pass to the host, and that charge may not be stable. Each charge's spin was chosen in PBEsol, at a k-point that splits degenerate levels, so a higher one may be the true one. Only the nearest neighbours are listed, so longer bonds may be left out. HSE06 often makes so wide a gap too narrow, by a few tenths of an eV or, in the widest, by over 2 eV, so levels may lie further from one edge or both than is given, and one just inside the true gap may be missed. The edges' error also passes into the formation energies of charged states, and of those with a shallow or localised carrier.", "The remaining notes are on the crystal's structure and ground state.", "The crystal lies 6 meV per atom above another structure of this formula, a measured one (COD 9005017) in space group P3_221."]}, "run_times": {"this_property": ["Our DFT code, r²SCAN single point (6 atoms, 5×5×5 k-mesh): 5 s on 4 vCPUs (AMD EPYC).", "Our DFT code, HSE06 single point (6 atoms, 75 k-points): 6 s on 16 vCPUs (AMD EPYC).", "Our DFT code, r²SCAN single point with band energies (6 atoms, 6×6×6 k-mesh, bands at 4 k-points): 5 s on 4 vCPUs (AMD EPYC).", "Our DFT code, r²SCAN DFPT Γ-point phonons, permittivity and Born charges with their ground state (6 atoms, 5×5×5 k-mesh, further k-points of its own for the field's response): 15 s on 4 vCPUs (AMD EPYC).", "pydefect, finite-size charge corrections, 15 runs: 2 to 3 s each on 4 vCPUs (AMD EPYC), summing to 31 s.", "Its runs, timed or not, include those on the perfect crystal, and any on an element, but not those behind its hull of competing phases."]}}